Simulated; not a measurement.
{"formula": "K3Cu3Th2S7", "space_group": "Cmcm", "property": "the gap and the moments in a hybrid functional", "method": {"name": "a hybrid functional, starting from the crystal as relaxed in r²SCAN", "program": "dft", "settings": {"hybrid": "B3LYP"}, "run_in": "B3LYP", "as_run": ["The DFT code calculated the crystal as relaxed in r²SCAN, with no atom moved, in B3LYP, which has 20% exact exchange at every range, with parameters fitted to molecules."], "in_general": "Bands and any moments are made self-consistent in the hybrid from the ground state's magnetic order, with atoms held and without spin–orbit coupling. The less a crystal screens, the more exact exchange it needs. In our tests against 125 nonmagnetic solids' measured gaps, HSE06 was mostly nearer where PBE0 gave under 5 eV, which averaged 0.5 too wide. PBE0 was nearer above. Beyond 6.5 eV both fell short. The DFT code gives the levels and the moments, and our own scripts find the band edges among them.", "caveats": ["Its structure was published in Pbcn, which lies within 0.1 Å of Cmcm, the group used here."]}, "notes": ["The DFT code calculated the crystal as relaxed in r²SCAN, with no atom moved, in B3LYP, which has 20% exact exchange at every range, with parameters fitted to molecules."], "structure": {"cell": {"a": 4.057, "b": 14.172, "c": 24.698}, "sites": [["K", "4c", 0, 0.0693, 0.25], ["K", "8f", 0, 0.454, 0.5618], ["Cu", "4c", 0, 0.3417, 0.25], ["Cu", "8f", 0, 0.2627, 0.0372], ["Th", "8f", 0, 0.1904, 0.6418], ["S", "4c", 0, 0.7496, 0.25], ["S", "8f", 0, 0.1427, 0.532], ["S", "8f", 0, 0.1819, 0.1196], ["S", "8f", 0, 0.4346, 0.1728]], "relaxed_in": "r²SCAN", "starting_structure": "a calculated one from the Materials Project"}, "values": {"band_gap_by_B3LYP_in_eV": 2.79}, "notes_on_the_results": {"notes": ["Band gap (B3LYP): 2.79 eV, direct, at the zone-boundary point k = (0, 1, 0). r²SCAN's own gap is 1.61 eV, and direct. Here k is in the reciprocal axes of the conventional cell."]}, "run_times": {"this_calculation": ["B3LYP single point with band energies (30 atoms, 20 k-points, bands at 2 k-points): 67 s on 32 vCPUs (Intel Xeon)."]}}